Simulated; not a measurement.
{"formula": "Y3Ag4InS8", "space_group": "R-3m", "property": "electric field gradients and quadrupole couplings", "method": {"name": "r²SCAN+rVV10", "program": "dft", "known_error": "In our tests on 74 crystals, 83 quadrupole couplings of various elements lay typically 10% from the measured ones, and within 25% four times in five, though small ones can be far off."}, "notes": ["The gradients are for atoms at rest. Vzz is the tensor's principal value of largest size. A coupling is the size of eQVzz/h, for the isotope's tabulated quadrupole moment Q (Stone, IAEA, INDC(NDS)-0833, 2021). A site's number counts its element's sites in the structure's order.", "Spin–orbit coupling is left out, which can move the gradients at and beside In. In our tests it moved some heavy elements' by next to nothing, and Bi's in Bi₂Se₃ by over half.", "The remaining notes are on the crystal's structure and ground state.", "r²SCAN+rVV10 puts Cu's and Ag's filled d levels too high, so such a compound's gap is typically 0.6 to 1.1 eV too narrow, and can close."], "structure": {"cell": {"a": 7.877, "c": 18.574}, "sites": [["Ag", "3a", 0, 0, 0], ["Ag", "9e", 0.5, 0, 0], ["Y", "9d", 0.5, 0, 0.5], ["In", "3b", 0, 0, 0.5], ["S", "6c", 0, 0, 0.2466], ["S", "18h", 0.1629, 0.8371, 0.5807]], "relaxed_in": "r²SCAN+rVV10", "starting_structure": "a calculated one from the Alexandria database"}, "values": {"sites": {"Ag1": {"Vzz_1e21_V_per_m2": 0.73, "asymmetry": 0.53}, "Ag2": {"Vzz_1e21_V_per_m2": 1.32, "asymmetry": 0.29}, "Y": {"Vzz_1e21_V_per_m2": 2.79, "asymmetry": 0.34}, "In": {"Vzz_1e21_V_per_m2": 0.7, "asymmetry": 0.39, "Vzz_axis": "at 71° to its shortest bond (to S)", "isotope": "115In", "quadrupole_coupling_size_MHz": 13.0, "highest_NQR_line_MHz": 2.14}, "S1": {"Vzz_1e21_V_per_m2": -0.036, "asymmetry": 0.29, "isotope": "33S", "quadrupole_coupling_size_MHz": 0.061, "highest_NQR_line_MHz": 0.031}, "S2": {"Vzz_1e21_V_per_m2": 6.17, "asymmetry": 0.1, "isotope": "33S", "quadrupole_coupling_size_MHz": 10.4, "highest_NQR_line_MHz": 5.18}}}, "ground_state": {"method": "r²SCAN+rVV10", "program": "dft", "energy_above_hull_meV_per_atom": 43, "magnetic_order": "none"}, "notes_on_the_results": {"notes": ["By Löwdin's projections, In's p orbital along the axis of Vzz holds 0.52 electrons, and the two across it 0.52 each on average. These counts move charge from anions to cations, so they compare only between sites with like neighbours, and to about 0.03 electron. In our tests an imbalance of under 0.2 electron followed the gradient poorly.", "The remaining notes are on the crystal's structure and ground state.", "The crystal's relaxation began in space group C2/m with 16 atoms in the primitive cell, and ended within 0.03 Å of the higher symmetry of space group R-3m."]}, "run_times": {"this_property": ["r²SCAN+rVV10 single point with electric field gradients (16 atoms, 5×5×5 k-mesh): 12 s on 16 vCPUs (AMD EPYC).", "r²SCAN+rVV10 single point (16 atoms, 5×5×5 k-mesh): 16 s on 16 vCPUs (AMD EPYC).", "Together these used 7.5 vCPU-minutes."]}}